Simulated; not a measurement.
{"formula": "C3H6MnN4O4", "space_group": "Pca2_1", "property": "altermagnetism and spin splitting", "method": {"name": "r²SCAN+rVV10", "program": "dft", "known_error": "Its classing of a given order agreed with a second analysis for all 137 antiferromagnets in our tests, and r²SCAN overstated the largest splitting by 40% in the one metal that we set against photoemission (Yang et al., arXiv:2405.12575)."}, "notes": ["These values belong to the calculated collinear order, which may well not be the real one, and another order would have others.", "The splittings leave out spin–orbit coupling, and are between each band and the same band of the other spin at its k-point. A mean splitting is over a mesh of 251 k-points that is skewed to keep off the planes where symmetry allows no splitting. Bands are paired in order of energy, which understates a splitting where they cross.", "The remaining notes are on the crystal's structure and ground state.", "Without a U, the gap in r²SCAN+rVV10 of a compound with moments on an open d shell can be several times too narrow.", "r²SCAN+rVV10 can choose the wrong magnetic order, or give one to a crystal that really has none."], "caution": "Some of these results are doubtful; see the notes after them.", "values": {"is_altermagnet": true, "largest_spin_moment_within_a_sphere_μB": 4.2, "wave_type": "d", "mean_splitting_in_the_top_1_eV_of_filled_states_eV": 0.001, "mean_splitting_in_the_bottom_1_eV_of_empty_states_eV": 0.004, "largest_splitting_in_those_filled_states_eV": 0.003, "is_clearly_below_other_sorts_of_order": false, "best_other_order_less_best_altermagnet_meV_per_magnetic_atom": 0.1}, "structure": {"cell": {"a": 9.741, "b": 8.371, "c": 8.108}, "sites": [["Mn", "4a", 0.0617, 0.2474, 0], ["C", "4a", 0.1849, 0.9913, 0.4661], ["C", "4a", 0.2477, 0.7021, 0.423], ["C", "4a", 0.2496, 0.8667, 0.855], ["O", "4a", 0.0442, 0.2464, 0.7287], ["O", "4a", 0.0657, 0.9675, 0.5217], ["O", "4a", 0.0718, 0.2669, 0.2626], ["O", "4a", 0.2506, 0.1179, 0.4949], ["N", "4a", 0.1413, 0.632, 0.4984], ["N", "4a", 0.1465, 0.6021, 0.9146], ["N", "4a", 0.1836, 0.4852, 0.5371], ["N", "4a", 0.1899, 0.468, 0.986], ["H", "4a", 0.0018, 0.3299, 0.3241], ["H", "4a", 0.0546, 0.1497, 0.6622], ["H", "4a", 0.0903, 0.3306, 0.6645], ["H", "4a", 0.1486, 0.2498, 0.3362], ["H", "4a", 0.1442, 0.8998, 0.8265], ["H", "4a", 0.1907, 0.8682, 0.2403]], "relaxed_in": "r²SCAN+rVV10", "starting_structure": "a measured one from the Crystallography Open Database"}, "ground_state": {"method": "r²SCAN+rVV10", "program": "dft", "energy_above_hull_meV_per_atom": 175, "magnetic_order": "antiferromagnetic"}, "notes_on_the_results": {"notes": ["In the calculated order, spins are parallel out to 5.47 Å, and opposed in all of the Mn–Mn pairs at 5.92 Å and in all at 5.98 Å. The real crystal's pattern can be another.", "It is an altermagnet, of d-wave type. No translation or inversion takes one spin's atoms to the other's, but a twofold screw rotation does. So the two spins' bands are split, with a sign that changes across two surfaces through Γ. Of the orders that were searched, the best that isn't an altermagnet lies within 0.5 meV per Mn of it, which is too close to rank. That compares the best order of each sort on the structure and k-points of the search's rougher runs, and so leaves out what each gains by relaxing. An order that alternates from cell to cell is no altermagnet. For each of the 7 distinct ways to double the cell, the one that is most like this order was also run, with no atom moved from this order's own relaxed structure. The lowest of those, which alternates across the (001) planes, lies within 0.5 meV per Mn of it, which is too close to rank. The energy that is given for the best other order counts the lowest of the doubled cells too.", "The remaining notes are on the crystal's structure and ground state.", "In rougher runs, whose k-points may differ, another magnetic order lies only 2.5 meV per Mn above the one that is given, and has a gap in r²SCAN+rVV10 that is about 0.3 eV narrower."]}, "run_times": {"this_property": ["r²SCAN+rVV10 single point with band energies (72 atoms, 72 k-points, bands at 125 k-points, spin-polarised): 3.0 min on 16 vCPUs (AMD EPYC).", "r²SCAN+rVV10 single point, 8 runs (spin-polarised): from 37 s (72 atoms, 32 k-points) to 69 s (144 atoms, 16 k-points) on 16 vCPUs (AMD EPYC), summing to 7.7 min.", "Together these used 2.9 vCPU-hours."]}}